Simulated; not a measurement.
{"formula": "NaZnZr2F11", "space_group": "C2/m", "property": "electronic permittivity and Born charges", "method": {"name": "HSE06 perturbation theory, with the ions held, on the structure from r²SCAN", "program": "dft", "known_error": "In our tests of HSE06 on 19 crystals without moments, the electronic permittivity was typically 2% from the measured one, and at worst 35% too low."}, "notes": ["The indices and the reflectance, at normal incidence, hold well below the gap and above the vibrations, and the polarisability is by Clausius and Mossotti's relation. A single permittivity is a mean over directions, and the single index and the reflectance follow from the mean electronic permittivity. The principal indices are listed lowest first, and the birefringence is their spread.", "Tensors have x along a and y in the plane of a and b, and a Born tensor is that of the atom at its site's listed position, with a row for each direction of the field. An element's sites are numbered in the structure's order.", "The remaining notes are on the crystal's structure and ground state.", "The gap of a halide in r²SCAN is typically 25 to 35% too narrow, by our tests."], "caution": "Some of these results are doubtful; see the notes after them.", "structure": {"cell": {"a": 9.111, "b": 6.712, "c": 7.77, "beta": 116.36}, "sites": [["Na", "2a", 0, 0, 0], ["Zn", "2c", 0, 0, 0.5], ["Zr", "4i", 0.4935, 0, 0.764], ["F", "2d", 0, 0.5, 0.5], ["F", "4g", 0, 0.3277, 0], ["F", "4i", 0.2456, 0, 0.6506], ["F", "4i", 0.2673, 0, 0.1068], ["F", "8j", 0.0171, 0.2043, 0.3133]], "relaxed_in": "r²SCAN", "starting_structure": "a measured one from the Crystallography Open Database"}, "values": {"electronic_permittivity": 2.13, "refractive_index": 1.46, "principal_refractive_indices": [1.453, 1.458, 1.469], "birefringence": 0.016, "reflectance_below_the_gap": 0.035, "electronic_polarisability_Å3_per_formula_unit": 13.9, "electronic_permittivity_tensor": [[2.12, 0, -0.02], [0, 2.13, 0], [-0.02, 0, 2.15]], "born_charges_e": [{"site": "Na", "mean": 1.17, "tensor": [[1.2, 0, 0.04], [0, 1.24, 0], [0.07, 0, 1.06]]}, {"site": "Zn", "mean": 2.55, "tensor": [[2.55, 0, 0.16], [0, 2.69, 0], [0.05, 0, 2.4]]}, {"site": "Zr", "mean": 4.61, "tensor": [[4.57, 0, -0.23], [0, 4.34, 0], [-0.19, 0, 4.91]]}, {"site": "F1", "mean": -1.27, "tensor": [[-0.98, 0, 0.89], [0, -0.61, 0], [0.9, 0, -2.2]]}, {"site": "F2", "mean": -1.15, "tensor": [[-0.81, 0, 0.52], [0, -0.94, 0], [0.51, 0, -1.71]]}, {"site": "F3", "mean": -1.22, "tensor": [[-2.0, 0, -0.65], [0, -0.67, 0], [-0.64, 0, -0.99]]}, {"site": "F4", "mean": -1.09, "tensor": [[-1.68, 0, -0.49], [0, -0.65, 0], [-0.51, 0, -0.95]]}, {"site": "F5", "mean": -1.19, "tensor": [[-0.73, -0.21, 0.15], [-0.23, -1.87, 0.5], [0.16, 0.43, -0.95]]}]}, "ground_state": {"method": "r²SCAN", "program": "dft", "energy_above_hull_meV_per_atom": 4, "magnetic_order": "none"}, "notes_on_the_results": {"notes": ["The structure's stability wasn't tested in HSE06. In r²SCAN a vibration at Γ is imaginary, at 66i cm⁻¹."]}, "run_times": {"this_property": ["HSE06 single point (15 atoms, 12 k-points): 9 s on 16 vCPUs (AMD EPYC).", "HSE06 DFPT permittivity and Born charges with their ground state (15 atoms, 12 k-points, further k-points of its own for the field's response): 38 s on 16 vCPUs (AMD EPYC).", "Together these used 13 vCPU-minutes."]}}